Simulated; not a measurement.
{"material": "amorphous Si₀.₇Mg₀.₃O₁.₇ on GaN", "family": "amorphous insulators on GaN and silicon carbide", "design": {"channel": "GaN", "host": "Si", "guest": "Mg", "share": 0.3, "nitrogen": 0}, "what": "one periodic stack of amorphous Si₀.₇Mg₀.₃O₁.₇ and GaN(0001), with two interfaces", "formula": "Ga120Mg14H18N120O89Si33", "method": "Quenched from the melt with the learned potential PET-MAD, and partly relaxed in r²SCAN with the channel's inner planes held. The barriers use this stack's line-up, HSE06 edges for the channel, and dielectric-dependent PBE0 edges for the vibrating glass. The channel is two mirrored halves, whose backs are capped with hydrogen and face each other across a gap.", "check_against_measurements": {"summary": "Barriers for holes were compared with 18 photoemission values from three groups, mostly of simple oxides on GaN. A change of insulator within one group's values was 0.63 eV off, against 1.03 eV for predicting no change, but among the metal oxides alone it was hardly better than predicting no change. Barriers for electrons failed the same check (1.6 eV off, no better than no change), and oxynitrides, the interface's own dipole and the other properties are unchecked.", "properties": {"barrier for holes": {"bar": "missed, with an error in a change of 0.63 eV, where 0.5 was allowed and predicting no change gives 1.03", "least_change_taken_as_resolved": "0.65 eV"}}, "failed": {"barrier for electrons": "an error in a change of 1.63 eV, against a bar of 0.50 and 1.60 for predicting no change"}}, "known_limit": "Against 12 measured cases on GaN and SiC, ten of this method's conduction edges were within about 0.8 eV, as often high as low. MgO's was about 3 eV too low, and that of an oxide of Al and Ti 1.5 eV too high. So a change in the barrier for electrons between insulators was no better than predicting none.", "caveats": ["By our own rule, a cell is partly crystallised if its cations' strongest Bragg peak is over half a perfect crystal's. Glassy ones have 0.15 to 0.4 of it, and some lie between.", "The hybrid's gaps of these glasses can miss those of real films by about 2 eV either way. Silica's is 9.9 eV against a measured 8.9 (Afanas'ev and Stesmans, 2000), and MgO's barriers on GaN are 2.3 eV for holes and 0.1 for electrons, against a measured 1.2 and 2.8 (Supardan and colleagues, 2019)."], "against_photoemission": "This very pair wasn't compared. In the check's SiO₂ on GaN, the barrier for holes is within 0.1 eV of the median of 2 series of measurements (whose values span 1.2 eV). This design may miss by another amount.", "quench_ps": 13.8, "partly_crystallised": false, "strongest_bragg_peak_of_the_cations": 0.2, "barriers_ev": {"electrons": 4.127, "holes": 1.163}, "r2scan_gap_at_one_k_point_ev": 1.48, "largest_force_left_ev_angstrom": 0.134, "structure_from_learned_potential": {"lattice_angstrom": [[9.567, 5.524, 0.0], [-9.567, 5.524, 0.0], [0.0, 0.0, 48.298]], "sites_fractional": [["Ga", 0.0053, 0.504, 0.5793], ["Ga", 0.1717, 0.8336, 0.5821], ["Ga", 0.0021, 0.0029, 0.5805], ["Ga", 0.1684, 0.3375, 0.5741], ["Ga", 0.3389, 0.6721, 0.5787], ["Ga", 0.3384, 0.1772, 0.5818], ["Ga", 0.5115, 0.5091, 0.5831], ["Ga", 0.6734, 0.8396, 0.5806], ["Ga", 0.5045, 0.0056, 0.5814], ["Ga", 0.6637, 0.3348, 0.5822], ["Ga", 0.8397, 0.6717, 0.5823], ["Ga", 0.8343, 0.1718, 0.5772], ["N", 0.172, 0.6711, 0.5657], ["N", 0.3355, 0.0063, 0.5693], ["N", 0.1682, 0.1692, 0.5677], ["N", 0.34, 0.5031, 0.5684], ["N", 0.5064, 0.8384, 0.5675], ["N", 0.5026, 0.3419, 0.5673], ["N", 0.6749, 0.6743, 0.5678], ["N", 0.8375, 0.0032, 0.5663], ["N", 0.6671, 0.1721, 0.567], ["N", 0.8346, 0.501, 0.569], ["N", 0.0073, 0.8389, 0.5685], ["N", 0.0028, 0.3372, 0.5656], ["Ga", 0.1672, 0.6677, 0.5264], ["Ga", 0.3333, 0.0004, 0.5281], ["Ga", 0.167, 0.1651, 0.5266], ["Ga", 0.3366, 0.502, 0.5267], ["Ga", 0.5017, 0.8349, 0.5271], ["Ga", 0.5006, 0.3349, 0.5274], ["Ga", 0.6681, 0.6677, 0.5276], ["Ga", 0.8335, 0.9994, 0.5265], ["Ga", 0.6655, 0.1675, 0.5269], ["Ga", 0.8325, 0.4998, 0.5279], ["Ga", 0.001, 0.8334, 0.5277], ["Ga", 0.9993, 0.334, 0.5255], ["N", 0.0, 0.5, 0.5139], ["N", 0.1667, 0.8333, 0.5139], ["N", 0.0, 0.0, 0.5139], ["N", 0.1667, 0.3333, 0.5139], ["N", 0.3333, 0.6667, 0.5139], ["N", 0.3333, 0.1667, 0.5139], ["N", 0.5, 0.5, 0.5139], ["N", 0.6667, 0.8333, 0.5139], ["N", 0.5, 0.0, 0.5139], ["N", 0.6667, 0.3333, 0.5139], ["N", 0.8333, 0.6667, 0.5139], ["N", 0.8333, 0.1667, 0.5139], ["Ga", 0.0, 0.5, 0.4734], ["Ga", 0.1667, 0.8333, 0.4734], ["Ga", 0.0, 0.0, 0.4734], ["Ga", 0.1667, 0.3333, 0.4734], ["Ga", 0.3333, 0.6667, 0.4734], ["Ga", 0.3333, 0.1667, 0.4734], ["Ga", 0.5, 0.5, 0.4734], ["Ga", 0.6667, 0.8333, 0.4734], ["Ga", 0.5, 0.0, 0.4734], ["Ga", 0.6667, 0.3333, 0.4734], ["Ga", 0.8333, 0.6667, 0.4734], ["Ga", 0.8333, 0.1667, 0.4734], ["N", 0.1667, 0.6667, 0.4601], ["N", 0.3333, 1.0, 0.4601], ["N", 0.1667, 0.1667, 0.4601], ["N", 0.3333, 0.5, 0.4601], ["N", 0.5, 0.8333, 0.4601], ["N", 0.5, 0.3333, 0.4601], ["N", 0.6667, 0.6667, 0.4601], ["N", 0.8333, 1.0, 0.4601], ["N", 0.6667, 0.1667, 0.4601], ["N", 0.8333, 0.5, 0.4601], ["N", 0.0, 0.8333, 0.4601], ["N", 1.0, 0.3333, 0.4601], ["Ga", 0.1667, 0.6667, 0.4196], ["Ga", 0.3333, 1.0, 0.4196], ["Ga", 0.1667, 0.1667, 0.4196], ["Ga", 0.3333, 0.5, 0.4196], ["Ga", 0.5, 0.8333, 0.4196], ["Ga", 0.5, 0.3333, 0.4196], ["Ga", 0.6667, 0.6667, 0.4196], ["Ga", 0.8333, 1.0, 0.4196], ["Ga", 0.6667, 0.1667, 0.4196], ["Ga", 0.8333, 0.5, 0.4196], ["Ga", 0.0, 0.8333, 0.4196], ["Ga", 1.0, 0.3333, 0.4196], ["N", 0.0, 0.5, 0.4063], ["N", 0.1667, 0.8333, 0.4063], ["N", 0.0, 0.0, 0.4063], ["N", 0.1667, 0.3333, 0.4063], ["N", 0.3333, 0.6667, 0.4063], ["N", 0.3333, 0.1667, 0.4063], ["N", 0.5, 0.5, 0.4063], ["N", 0.6667, 0.8333, 0.4063], ["N", 0.5, 0.0, 0.4063], ["N", 0.6667, 0.3333, 0.4063], ["N", 0.8333, 0.6667, 0.4063], ["N", 0.8333, 0.1667, 0.4063], ["Ga", 0.0, 0.5, 0.3658], ["Ga", 0.1667, 0.8333, 0.3658], ["Ga", 0.0, 0.0, 0.3658], ["Ga", 0.1667, 0.3333, 0.3658], ["Ga", 0.3333, 0.6667, 0.3658], ["Ga", 0.3333, 0.1667, 0.3658], ["Ga", 0.5, 0.5, 0.3658], ["Ga", 0.6667, 0.8333, 0.3658], ["Ga", 0.5, 0.0, 0.3658], ["Ga", 0.6667, 0.3333, 0.3658], ["Ga", 0.8333, 0.6667, 0.3658], ["Ga", 0.8333, 0.1667, 0.3658], ["N", 0.1667, 0.6667, 0.3526], ["N", 0.3333, 1.0, 0.3526], ["N", 0.1667, 0.1667, 0.3526], ["N", 0.3333, 0.5, 0.3526], ["N", 0.5, 0.8333, 0.3526], ["N", 0.5, 0.3333, 0.3526], ["N", 0.6667, 0.6667, 0.3526], ["N", 0.8333, 1.0, 0.3526], ["N", 0.6667, 0.1667, 0.3526], ["N", 0.8333, 0.5, 0.3526], ["N", 0.0, 0.8333, 0.3526], ["N", 1.0, 0.3333, 0.3526], ["H", 0.3333, 1.0, 0.3315], ["H", 0.1667, 0.1667, 0.3315], ["H", 0.3333, 0.5, 0.3315], ["H", 0.5, 0.8333, 0.3315], ["H", 0.6667, 0.6667, 0.3315], ["H", 0.6667, 0.1667, 0.3315], ["H", 0.8333, 0.5, 0.3315], ["H", 0.0, 0.8333, 0.3315], ["H", 1.0, 0.3333, 0.3315], ["Ga", 0.998, 0.4997, 0.003], ["Ga", 0.1654, 0.8371, 0.9999], ["Ga", 0.9998, 0.0047, 0.0062], ["Ga", 0.1667, 0.3316, 0.001], ["Ga", 0.3292, 0.6548, 0.9978], ["Ga", 0.3319, 0.1672, 0.0004], ["Ga", 0.5027, 0.5059, 0.001], ["Ga", 0.6711, 0.8327, 0.9983], ["Ga", 0.4955, 0.0026, 0.9984], ["Ga", 0.665, 0.3364, 0.0002], ["Ga", 0.8316, 0.6681, 0.9996], ["Ga", 0.8266, 0.1638, 0.9987], ["N", 0.1662, 0.667, 0.0116], ["N", 0.3313, 0.0011, 0.014], ["N", 0.1688, 0.165, 0.0158], ["N", 0.3312, 0.4948, 0.015], ["N", 0.4975, 0.8314, 0.0097], ["N", 0.499, 0.3353, 0.0131], ["N", 0.6708, 0.6708, 0.0143], ["N", 0.8329, 0.0038, 0.0143], ["N", 0.6619, 0.1679, 0.0127], ["N", 0.8332, 0.5003, 0.0136], ["N", 0.9978, 0.8343, 0.013], ["N", 0.9961, 0.3319, 0.0119], ["Ga", 0.168, 0.6674, 0.0534], ["Ga", 0.3336, 0.0007, 0.0539], ["Ga", 0.1684, 0.1672, 0.0554], ["Ga", 0.3335, 0.4995, 0.0544], ["Ga", 0.4998, 0.8331, 0.0522], ["Ga", 0.4997, 0.3338, 0.0537], ["Ga", 0.6675, 0.6677, 0.054], ["Ga", 0.8319, 0.0003, 0.0545], ["Ga", 0.6656, 0.1666, 0.0533], ["Ga", 0.8326, 0.4998, 0.0542], ["Ga", 0.9997, 0.8323, 0.0541], ["Ga", 0.9992, 0.3321, 0.0537], ["N", 0.0, 0.5, 0.067], ["N", 0.1667, 0.8333, 0.067], ["N", 0.0, 0.0, 0.067], ["N", 0.1667, 0.3333, 0.067], ["N", 0.3333, 0.6667, 0.067], ["N", 0.3333, 0.1667, 0.067], ["N", 0.5, 0.5, 0.067], ["N", 0.6667, 0.8333, 0.067], ["N", 0.5, 0.0, 0.067], ["N", 0.6667, 0.3333, 0.067], ["N", 0.8333, 0.6667, 0.067], ["N", 0.8333, 0.1667, 0.067], ["Ga", 0.0, 0.5, 0.1075], ["Ga", 0.1667, 0.8333, 0.1075], ["Ga", 0.0, 0.0, 0.1075], ["Ga", 0.1667, 0.3333, 0.1075], ["Ga", 0.3333, 0.6667, 0.1075], ["Ga", 0.3333, 0.1667, 0.1075], ["Ga", 0.5, 0.5, 0.1075], ["Ga", 0.6667, 0.8333, 0.1075], ["Ga", 0.5, 0.0, 0.1075], ["Ga", 0.6667, 0.3333, 0.1075], ["Ga", 0.8333, 0.6667, 0.1075], ["Ga", 0.8333, 0.1667, 0.1075], ["N", 0.1667, 0.6667, 0.1208], ["N", 0.3333, 1.0, 0.1208], ["N", 0.1667, 0.1667, 0.1208], ["N", 0.3333, 0.5, 0.1208], ["N", 0.5, 0.8333, 0.1208], ["N", 0.5, 0.3333, 0.1208], ["N", 0.6667, 0.6667, 0.1208], ["N", 0.8333, 1.0, 0.1208], ["N", 0.6667, 0.1667, 0.1208], ["N", 0.8333, 0.5, 0.1208], ["N", 0.0, 0.8333, 0.1208], ["N", 1.0, 0.3333, 0.1208], ["Ga", 0.1667, 0.6667, 0.1613], ["Ga", 0.3333, 1.0, 0.1613], ["Ga", 0.1667, 0.1667, 0.1613], ["Ga", 0.3333, 0.5, 0.1613], ["Ga", 0.5, 0.8333, 0.1613], ["Ga", 0.5, 0.3333, 0.1613], ["Ga", 0.6667, 0.6667, 0.1613], ["Ga", 0.8333, 1.0, 0.1613], ["Ga", 0.6667, 0.1667, 0.1613], ["Ga", 0.8333, 0.5, 0.1613], ["Ga", 0.0, 0.8333, 0.1613], ["Ga", 1.0, 0.3333, 0.1613], ["N", 0.0, 0.5, 0.1746], ["N", 0.1667, 0.8333, 0.1746], ["N", 0.0, 0.0, 0.1746], ["N", 0.1667, 0.3333, 0.1746], ["N", 0.3333, 0.6667, 0.1746], ["N", 0.3333, 0.1667, 0.1746], ["N", 0.5, 0.5, 0.1746], ["N", 0.6667, 0.8333, 0.1746], ["N", 0.5, 0.0, 0.1746], ["N", 0.6667, 0.3333, 0.1746], ["N", 0.8333, 0.6667, 0.1746], ["N", 0.8333, 0.1667, 0.1746], ["Ga", 0.0, 0.5, 0.2151], ["Ga", 0.1667, 0.8333, 0.2151], ["Ga", 0.0, 0.0, 0.2151], ["Ga", 0.1667, 0.3333, 0.2151], ["Ga", 0.3333, 0.6667, 0.2151], ["Ga", 0.3333, 0.1667, 0.2151], ["Ga", 0.5, 0.5, 0.2151], ["Ga", 0.6667, 0.8333, 0.2151], ["Ga", 0.5, 0.0, 0.2151], ["Ga", 0.6667, 0.3333, 0.2151], ["Ga", 0.8333, 0.6667, 0.2151], ["Ga", 0.8333, 0.1667, 0.2151], ["N", 0.1667, 0.6667, 0.2283], ["N", 0.3333, 1.0, 0.2283], ["N", 0.1667, 0.1667, 0.2283], ["N", 0.3333, 0.5, 0.2283], ["N", 0.5, 0.8333, 0.2283], ["N", 0.5, 0.3333, 0.2283], ["N", 0.6667, 0.6667, 0.2283], ["N", 0.8333, 1.0, 0.2283], ["N", 0.6667, 0.1667, 0.2283], ["N", 0.8333, 0.5, 0.2283], ["N", 0.0, 0.8333, 0.2283], ["N", 1.0, 0.3333, 0.2283], ["H", 0.3333, 1.0, 0.2495], ["H", 0.1667, 0.1667, 0.2495], ["H", 0.3333, 0.5, 0.2495], ["H", 0.5, 0.8333, 0.2495], ["H", 0.6667, 0.6667, 0.2495], ["H", 0.6667, 0.1667, 0.2495], ["H", 0.8333, 0.5, 0.2495], ["H", 0.0, 0.8333, 0.2495], ["H", 1.0, 0.3333, 0.2495], ["Si", 0.7437, 0.5273, 0.8807], ["Si", 0.8177, 0.1725, 0.675], ["O", 0.697, 0.3142, 0.7929], ["O", 0.746, 0.7049, 0.8249], ["O", 0.521, 0.6529, 0.7833], ["O", 0.5119, 0.9905, 0.6183], ["Mg", 0.62, 0.2099, 0.8291], ["Si", 0.1185, 0.1852, 0.7208], ["O", 0.0436, 0.3272, 0.9248], ["O", 0.7388, 0.8705, 0.9631], ["O", 0.2135, 0.9229, 0.7744], ["O", 0.4694, 0.8643, 0.7604], ["O", 0.9135, 0.5628, 0.6606], ["O", 0.5532, 0.5709, 0.6189], ["Si", 0.2342, 0.244, 0.9458], ["O", 0.5262, 0.5676, 0.9655], ["Si", 0.7937, 0.0349, 0.7324], ["Si", 0.4623, 0.8046, 0.9169], ["O", 0.1238, 0.2405, 0.968], ["O", 0.6092, 0.9374, 0.9252], ["O", 0.2267, 0.2095, 0.7463], ["Mg", 0.112, 0.9024, 0.7007], ["Si", 0.8886, 0.6912, 0.6516], ["O", 0.4578, 0.8884, 0.6659], ["O", 0.285, 0.5617, 0.9644], ["O", 0.7251, 0.6314, 0.7461], ["O", 0.2775, 0.5872, 0.8098], ["O", 0.0938, 0.5708, 0.846], ["O", 0.4522, 0.0307, 0.962], ["O", 0.55, 0.1999, 0.9058], ["O", 0.9382, 0.7962, 0.7198], ["O", 0.3055, 0.9777, 0.9144], ["O", 0.1583, 0.5139, 0.748], ["O", 0.1639, 0.3448, 0.7098], ["Mg", 0.2767, 0.0534, 0.8276], ["O", 0.459, 0.6583, 0.9197], ["Mg", 0.051, 0.0357, 0.6582], ["O", 0.3364, 0.675, 0.6173], ["O", 0.3588, 0.6484, 0.7133], ["O", 0.4493, 0.1882, 0.8099], ["Si", 0.8415, 0.0326, 0.627], ["O", 0.517, 0.1063, 0.7628], ["Si", 0.793, 0.503, 0.9462], ["O", 0.7397, 0.0689, 0.7624], ["Si", 0.0153, 0.1801, 0.9114], ["O", 0.8737, 0.0477, 0.9215], ["O", 0.9632, 0.6008, 0.7477], ["O", 0.1274, 0.0937, 0.6954], ["Si", 0.0081, 0.5031, 0.6728], ["O", 0.3421, 0.7894, 0.9385], ["O", 0.1569, 0.7899, 0.8791], ["O", 0.9565, 0.9462, 0.8663], ["O", 0.6996, 0.8844, 0.6198], ["O", 0.9369, 0.3348, 0.6699], ["Si", 0.5705, 0.5607, 0.6523], ["O", 0.5112, 0.6478, 0.6672], ["O", 0.0919, 0.8746, 0.8224], ["Mg", 0.7088, 0.6749, 0.7859], ["Mg", 0.5047, 0.2082, 0.9419], ["Mg", 0.9245, 0.7939, 0.8442], ["O", 0.6641, 0.1341, 0.8616], ["O", 0.5053, 0.3939, 0.6588], ["Mg", 0.5523, 0.939, 0.8491], ["O", 0.4184, 0.8441, 0.8873], ["O", 0.374, 0.0024, 0.8562], ["Si", 0.3544, 0.3465, 0.761], ["Si", 0.5374, 0.2407, 0.7817], ["O", 0.6028, 0.8008, 0.8538], ["Si", 0.4774, 0.2674, 0.6376], ["Mg", 0.7419, 0.733, 0.7077], ["Si", 0.1839, 0.6521, 0.6272], ["O", 0.661, 0.3668, 0.9617], ["O", 0.6547, 0.5999, 0.8732], ["Mg", 0.8511, 0.2901, 0.7794], ["O", 0.0435, 0.5395, 0.8994], ["Si", 0.3105, 0.9142, 0.9446], ["O", 0.3378, 0.2224, 0.6185], ["Mg", 0.5059, 0.7234, 0.7456], ["Si", 0.6749, 0.2385, 0.8856], ["Si", 0.0677, 0.1011, 0.8614], ["Si", 0.4011, 0.5491, 0.9455], ["Si", 0.9572, 0.4052, 0.9187], ["O", 0.1737, 0.7885, 0.6189], ["O", 0.1697, 0.6149, 0.6606], ["O", 0.7004, 0.8663, 0.7275], ["O", 0.6787, 0.141, 0.6592], ["Si", 0.1131, 0.546, 0.8129], ["O", 0.0962, 0.6666, 0.7969], ["O", 0.3348, 0.3947, 0.932], ["O", 0.1724, 0.8627, 0.9627], ["O", 0.4729, 0.5429, 0.8326], ["Si", 0.3159, 0.9147, 0.8838], ["O", 0.7723, 0.1262, 0.9628], ["Mg", 0.3096, 0.762, 0.691], ["O", 0.1401, 0.1477, 0.9204], ["O", 0.7764, 0.1164, 0.706], ["Si", 0.0075, 0.4907, 0.7367], ["O", 0.9337, 0.7682, 0.778], ["O", 0.7349, 0.6464, 0.6667], ["O", 0.7564, 0.5151, 0.9142], ["O", 0.32, 0.3864, 0.7908], ["O", 0.0306, 0.2044, 0.8782], ["O", 0.0478, 0.5421, 0.7045], ["O", 0.5907, 0.021, 0.809], ["O", 0.6936, 0.3755, 0.8664], ["Si", 0.2601, 0.4956, 0.7259], ["O", 0.8181, 0.292, 0.9034], ["Si", 0.8935, 0.6974, 0.7466], ["Si", 0.7492, 0.9949, 0.9438], ["O", 0.9815, 0.0219, 0.619], ["Si", 0.0906, 0.8092, 0.7925], ["O", 0.4922, 0.3311, 0.7623], ["O", 0.2626, 0.8801, 0.7109], ["O", 0.962, 0.0977, 0.7343], ["O", 0.9205, 0.463, 0.9475], ["O", 0.8633, 0.6897, 0.6191], ["Si", 0.616, 0.6695, 0.8463], ["Mg", 0.3376, 0.9297, 0.747], ["Mg", 0.5083, 0.7779, 0.6409], ["O", 0.6149, 0.3133, 0.6186], ["O", 0.8489, 0.1688, 0.6144], ["O", 0.2033, 0.1618, 0.8445], ["O", 0.3851, 0.478, 0.7407], ["O", 0.4396, 0.1265, 0.6554], ["O", 0.0589, 0.507, 0.6149], ["O", 0.0037, 0.842, 0.664], ["O", 0.3347, 0.1943, 0.9613], ["Si", 0.0539, 0.6287, 0.8723], ["O", 0.8888, 0.3374, 0.7416], ["O", 0.002, 0.3934, 0.8037], ["Si", 0.517, 0.036, 0.6503], ["Si", 0.578, 0.0051, 0.776], ["Si", 0.3961, 0.5454, 0.8042], ["O", 0.874, 0.0683, 0.6606], ["O", 0.9036, 0.6286, 0.8678], ["O", 0.843, 0.6441, 0.9629]]}, "structure_after_r2scan": {"lattice_angstrom": [[9.567, 5.524, 0.0], [-9.567, 5.524, 0.0], [0.0, 0.0, 48.298]], "sites_fractional": [["Ga", 0.0006, 0.4997, 0.5795], ["Ga", 0.1682, 0.8291, 0.5829], ["Ga", 0.9981, 0.9988, 0.5812], ["Ga", 0.1661, 0.3342, 0.575], ["Ga", 0.3334, 0.6676, 0.5797], ["Ga", 0.335, 0.1728, 0.5816], ["Ga", 0.5075, 0.5048, 0.5831], ["Ga", 0.6687, 0.8347, 0.5809], ["Ga", 0.5011, 0.0013, 0.582], ["Ga", 0.6597, 0.3305, 0.5826], ["Ga", 0.8359, 0.6669, 0.5831], ["Ga", 0.8315, 0.1677, 0.578], ["N", 0.1682, 0.6672, 0.566], ["N", 0.3323, 0.0018, 0.5694], ["N", 0.1641, 0.1652, 0.5678], ["N", 0.3368, 0.5004, 0.5684], ["N", 0.5017, 0.8336, 0.5678], ["N", 0.4996, 0.3384, 0.5673], ["N", 0.6721, 0.6705, 0.5681], ["N", 0.8339, 0.999, 0.5665], ["N", 0.6642, 0.168, 0.5674], ["N", 0.8304, 0.497, 0.569], ["N", 0.0036, 0.8346, 0.5691], ["N", 0.9999, 0.3332, 0.566], ["Ga", 0.167, 0.6675, 0.5267], ["Ga", 0.3329, 0.9997, 0.5283], ["Ga", 0.1664, 0.1647, 0.5268], ["Ga", 0.336, 0.5016, 0.527], ["Ga", 0.501, 0.8342, 0.5274], ["Ga", 0.5004, 0.3346, 0.5275], ["Ga", 0.668, 0.6674, 0.5278], ["Ga", 0.8332, 0.999, 0.5268], ["Ga", 0.6652, 0.1671, 0.5273], ["Ga", 0.8318, 0.4994, 0.5281], ["Ga", 0.0006, 0.8328, 0.5282], ["Ga", 0.9991, 0.3336, 0.5259], ["N", 0.0, 0.5, 0.5139], ["N", 0.1667, 0.8333, 0.5139], ["N", 0.0, 0.0, 0.5139], ["N", 0.1667, 0.3333, 0.5139], ["N", 0.3333, 0.6667, 0.5139], ["N", 0.3333, 0.1667, 0.5139], ["N", 0.5, 0.5, 0.5139], ["N", 0.6667, 0.8333, 0.5139], ["N", 0.5, 0.0, 0.5139], ["N", 0.6667, 0.3333, 0.5139], ["N", 0.8333, 0.6667, 0.5139], ["N", 0.8333, 0.1667, 0.5139], ["Ga", 0.0, 0.5, 0.4734], ["Ga", 0.1667, 0.8333, 0.4734], ["Ga", 0.0, 0.0, 0.4734], ["Ga", 0.1667, 0.3333, 0.4734], ["Ga", 0.3333, 0.6667, 0.4734], ["Ga", 0.3333, 0.1667, 0.4734], ["Ga", 0.5, 0.5, 0.4734], ["Ga", 0.6667, 0.8333, 0.4734], ["Ga", 0.5, 0.0, 0.4734], ["Ga", 0.6667, 0.3333, 0.4734], ["Ga", 0.8333, 0.6667, 0.4734], ["Ga", 0.8333, 0.1667, 0.4734], ["N", 0.1667, 0.6667, 0.4601], ["N", 0.3333, 1.0, 0.4601], ["N", 0.1667, 0.1667, 0.4601], ["N", 0.3333, 0.5, 0.4601], ["N", 0.5, 0.8333, 0.4601], ["N", 0.5, 0.3333, 0.4601], ["N", 0.6667, 0.6667, 0.4601], ["N", 0.8333, 1.0, 0.4601], ["N", 0.6667, 0.1667, 0.4601], ["N", 0.8333, 0.5, 0.4601], ["N", 0.0, 0.8333, 0.4601], ["N", 1.0, 0.3333, 0.4601], ["Ga", 0.1667, 0.6667, 0.4196], ["Ga", 0.3333, 1.0, 0.4196], ["Ga", 0.1667, 0.1667, 0.4196], ["Ga", 0.3333, 0.5, 0.4196], ["Ga", 0.5, 0.8333, 0.4196], ["Ga", 0.5, 0.3333, 0.4196], ["Ga", 0.6667, 0.6667, 0.4196], ["Ga", 0.8333, 1.0, 0.4196], ["Ga", 0.6667, 0.1667, 0.4196], ["Ga", 0.8333, 0.5, 0.4196], ["Ga", 0.0, 0.8333, 0.4196], ["Ga", 1.0, 0.3333, 0.4196], ["N", 0.0, 0.5, 0.4063], ["N", 0.1667, 0.8333, 0.4063], ["N", 0.0, 0.0, 0.4063], ["N", 0.1667, 0.3333, 0.4063], ["N", 0.3333, 0.6667, 0.4063], ["N", 0.3333, 0.1667, 0.4063], ["N", 0.5, 0.5, 0.4063], ["N", 0.6667, 0.8333, 0.4063], ["N", 0.5, 0.0, 0.4063], ["N", 0.6667, 0.3333, 0.4063], ["N", 0.8333, 0.6667, 0.4063], ["N", 0.8333, 0.1667, 0.4063], ["Ga", 0.0, 0.5, 0.3658], ["Ga", 0.1667, 0.8333, 0.3658], ["Ga", 0.0, 0.0, 0.3658], ["Ga", 0.1667, 0.3333, 0.3658], ["Ga", 0.3333, 0.6667, 0.3658], ["Ga", 0.3333, 0.1667, 0.3658], ["Ga", 0.5, 0.5, 0.3658], ["Ga", 0.6667, 0.8333, 0.3658], ["Ga", 0.5, 0.0, 0.3658], ["Ga", 0.6667, 0.3333, 0.3658], ["Ga", 0.8333, 0.6667, 0.3658], ["Ga", 0.8333, 0.1667, 0.3658], ["N", 0.1667, 0.6667, 0.3526], ["N", 0.3333, 1.0, 0.3526], ["N", 0.1667, 0.1667, 0.3526], ["N", 0.3333, 0.5, 0.3526], ["N", 0.5, 0.8333, 0.3526], ["N", 0.5, 0.3333, 0.3526], ["N", 0.6667, 0.6667, 0.3526], ["N", 0.8333, 1.0, 0.3526], ["N", 0.6667, 0.1667, 0.3526], ["N", 0.8333, 0.5, 0.3526], ["N", 0.0, 0.8333, 0.3526], ["N", 1.0, 0.3333, 0.3526], ["H", 0.3333, 1.0, 0.3315], ["H", 0.1667, 0.1667, 0.3315], ["H", 0.3333, 0.5, 0.3315], ["H", 0.5, 0.8333, 0.3315], ["H", 0.6667, 0.6667, 0.3315], ["H", 0.6667, 0.1667, 0.3315], ["H", 0.8333, 0.5, 0.3315], ["H", 0.0, 0.8333, 0.3315], ["H", 1.0, 0.3333, 0.3315], ["Ga", 0.9983, 0.4981, 0.0021], ["Ga", 0.1667, 0.8365, 0.9995], ["Ga", 0.9985, 0.0032, 0.005], ["Ga", 0.1663, 0.3299, 0.0005], ["Ga", 0.3291, 0.6539, 0.9973], ["Ga", 0.3321, 0.1667, 0.0], ["Ga", 0.5038, 0.508, 0.0006], ["Ga", 0.6729, 0.8311, 0.9973], ["Ga", 0.4961, 0.0017, 0.9983], ["Ga", 0.6643, 0.3345, 0.0007], ["Ga", 0.8334, 0.666, 0.9994], ["Ga", 0.8262, 0.1618, 0.9983], ["N", 0.1664, 0.6659, 0.0116], ["N", 0.332, 0.0012, 0.014], ["N", 0.1683, 0.1635, 0.0154], ["N", 0.331, 0.4942, 0.0147], ["N", 0.4989, 0.8304, 0.0093], ["N", 0.4987, 0.3362, 0.0129], ["N", 0.6733, 0.6706, 0.0141], ["N", 0.8326, 0.0027, 0.0144], ["N", 0.6624, 0.1664, 0.0128], ["N", 0.8339, 0.4982, 0.0138], ["N", 0.9989, 0.8338, 0.0127], ["N", 0.9962, 0.3304, 0.0118], ["Ga", 0.1678, 0.6671, 0.0532], ["Ga", 0.3336, 0.0008, 0.0537], ["Ga", 0.1681, 0.1669, 0.0549], ["Ga", 0.3333, 0.4993, 0.054], ["Ga", 0.5001, 0.8329, 0.0518], ["Ga", 0.4994, 0.334, 0.0534], ["Ga", 0.6678, 0.6678, 0.0537], ["Ga", 0.8321, 0.0002, 0.0542], ["Ga", 0.6656, 0.1663, 0.0532], ["Ga", 0.8329, 0.4997, 0.0541], ["Ga", 0.9997, 0.8326, 0.0537], ["Ga", 0.9991, 0.332, 0.0533], ["N", 0.0, 0.5, 0.067], ["N", 0.1667, 0.8333, 0.067], ["N", 0.0, 0.0, 0.067], ["N", 0.1667, 0.3333, 0.067], ["N", 0.3333, 0.6667, 0.067], ["N", 0.3333, 0.1667, 0.067], ["N", 0.5, 0.5, 0.067], ["N", 0.6667, 0.8333, 0.067], ["N", 0.5, 0.0, 0.067], ["N", 0.6667, 0.3333, 0.067], ["N", 0.8333, 0.6667, 0.067], ["N", 0.8333, 0.1667, 0.067], ["Ga", 0.0, 0.5, 0.1075], ["Ga", 0.1667, 0.8333, 0.1075], ["Ga", 0.0, 0.0, 0.1075], ["Ga", 0.1667, 0.3333, 0.1075], ["Ga", 0.3333, 0.6667, 0.1075], ["Ga", 0.3333, 0.1667, 0.1075], ["Ga", 0.5, 0.5, 0.1075], ["Ga", 0.6667, 0.8333, 0.1075], ["Ga", 0.5, 0.0, 0.1075], ["Ga", 0.6667, 0.3333, 0.1075], ["Ga", 0.8333, 0.6667, 0.1075], ["Ga", 0.8333, 0.1667, 0.1075], ["N", 0.1667, 0.6667, 0.1208], ["N", 0.3333, 1.0, 0.1208], ["N", 0.1667, 0.1667, 0.1208], ["N", 0.3333, 0.5, 0.1208], ["N", 0.5, 0.8333, 0.1208], ["N", 0.5, 0.3333, 0.1208], ["N", 0.6667, 0.6667, 0.1208], ["N", 0.8333, 1.0, 0.1208], ["N", 0.6667, 0.1667, 0.1208], ["N", 0.8333, 0.5, 0.1208], ["N", 0.0, 0.8333, 0.1208], ["N", 1.0, 0.3333, 0.1208], ["Ga", 0.1667, 0.6667, 0.1613], ["Ga", 0.3333, 1.0, 0.1613], ["Ga", 0.1667, 0.1667, 0.1613], ["Ga", 0.3333, 0.5, 0.1613], ["Ga", 0.5, 0.8333, 0.1613], ["Ga", 0.5, 0.3333, 0.1613], ["Ga", 0.6667, 0.6667, 0.1613], ["Ga", 0.8333, 1.0, 0.1613], ["Ga", 0.6667, 0.1667, 0.1613], ["Ga", 0.8333, 0.5, 0.1613], ["Ga", 0.0, 0.8333, 0.1613], ["Ga", 1.0, 0.3333, 0.1613], ["N", 0.0, 0.5, 0.1746], ["N", 0.1667, 0.8333, 0.1746], ["N", 0.0, 0.0, 0.1746], ["N", 0.1667, 0.3333, 0.1746], ["N", 0.3333, 0.6667, 0.1746], ["N", 0.3333, 0.1667, 0.1746], ["N", 0.5, 0.5, 0.1746], ["N", 0.6667, 0.8333, 0.1746], ["N", 0.5, 0.0, 0.1746], ["N", 0.6667, 0.3333, 0.1746], ["N", 0.8333, 0.6667, 0.1746], ["N", 0.8333, 0.1667, 0.1746], ["Ga", 0.0, 0.5, 0.2151], ["Ga", 0.1667, 0.8333, 0.2151], ["Ga", 0.0, 0.0, 0.2151], ["Ga", 0.1667, 0.3333, 0.2151], ["Ga", 0.3333, 0.6667, 0.2151], ["Ga", 0.3333, 0.1667, 0.2151], ["Ga", 0.5, 0.5, 0.2151], ["Ga", 0.6667, 0.8333, 0.2151], ["Ga", 0.5, 0.0, 0.2151], ["Ga", 0.6667, 0.3333, 0.2151], ["Ga", 0.8333, 0.6667, 0.2151], ["Ga", 0.8333, 0.1667, 0.2151], ["N", 0.1667, 0.6667, 0.2283], ["N", 0.3333, 1.0, 0.2283], ["N", 0.1667, 0.1667, 0.2283], ["N", 0.3333, 0.5, 0.2283], ["N", 0.5, 0.8333, 0.2283], ["N", 0.5, 0.3333, 0.2283], ["N", 0.6667, 0.6667, 0.2283], ["N", 0.8333, 1.0, 0.2283], ["N", 0.6667, 0.1667, 0.2283], ["N", 0.8333, 0.5, 0.2283], ["N", 0.0, 0.8333, 0.2283], ["N", 1.0, 0.3333, 0.2283], ["H", 0.3333, 1.0, 0.2495], ["H", 0.1667, 0.1667, 0.2495], ["H", 0.3333, 0.5, 0.2495], ["H", 0.5, 0.8333, 0.2495], ["H", 0.6667, 0.6667, 0.2495], ["H", 0.6667, 0.1667, 0.2495], ["H", 0.8333, 0.5, 0.2495], ["H", 0.0, 0.8333, 0.2495], ["H", 1.0, 0.3333, 0.2495], ["Si", 0.7371, 0.512, 0.8823], ["Si", 0.8021, 0.1537, 0.6763], ["O", 0.6639, 0.2823, 0.7973], ["O", 0.707, 0.6488, 0.8267], ["O", 0.4926, 0.6169, 0.786], ["O", 0.4996, 0.9773, 0.6188], ["Mg", 0.5509, 0.1509, 0.8329], ["Si", 0.0968, 0.1595, 0.7226], ["O", 0.0632, 0.3371, 0.9219], ["O", 0.7573, 0.8776, 0.9633], ["O", 0.1928, 0.8875, 0.7822], ["O", 0.4469, 0.836, 0.7627], ["O", 0.8925, 0.5417, 0.6627], ["O", 0.543, 0.5611, 0.6191], ["Si", 0.2391, 0.2462, 0.9453], ["O", 0.5282, 0.587, 0.9663], ["Si", 0.7737, 0.0127, 0.734], ["Si", 0.4679, 0.8087, 0.9151], ["O", 0.1265, 0.2415, 0.9672], ["O", 0.6203, 0.9306, 0.9243], ["O", 0.2079, 0.181, 0.7472], ["Mg", 0.0922, 0.88, 0.703], ["Si", 0.872, 0.6717, 0.6528], ["O", 0.4328, 0.8707, 0.6661], ["O", 0.282, 0.5633, 0.9637], ["O", 0.7062, 0.6053, 0.7473], ["O", 0.2483, 0.5531, 0.8125], ["O", 0.0764, 0.5588, 0.8494], ["O", 0.454, 0.0306, 0.9622], ["O", 0.5711, 0.1843, 0.9071], ["O", 0.919, 0.7856, 0.7227], ["O", 0.3104, 0.9841, 0.9147], ["O", 0.1355, 0.4868, 0.7501], ["O", 0.1394, 0.318, 0.7117], ["Mg", 0.2362, 0.0165, 0.825], ["O", 0.4545, 0.6568, 0.9181], ["Mg", 0.0309, 0.0123, 0.66], ["O", 0.3221, 0.6625, 0.6182], ["O", 0.3346, 0.6221, 0.7147], ["O", 0.4081, 0.1562, 0.8088], ["Si", 0.8314, 0.0212, 0.6278], ["O", 0.4932, 0.0783, 0.7646], ["Si", 0.7946, 0.4919, 0.947], ["O", 0.7172, 0.0449, 0.7635], ["Si", 0.0273, 0.1852, 0.9094], ["O", 0.8864, 0.0547, 0.9209], ["O", 0.9599, 0.597, 0.747], ["O", 0.1051, 0.0693, 0.6969], ["Si", 0.9896, 0.4824, 0.6741], ["O", 0.3509, 0.7949, 0.9375], ["O", 0.1633, 0.7962, 0.879], ["O", 0.8753, 0.9532, 0.8497], ["O", 0.6892, 0.8742, 0.62], ["O", 0.9197, 0.3145, 0.6694], ["Si", 0.5562, 0.5483, 0.6526], ["O", 0.4937, 0.6327, 0.6673], ["O", 0.055, 0.8267, 0.8272], ["Mg", 0.6736, 0.6214, 0.7875], ["Mg", 0.5067, 0.2049, 0.9407], ["Mg", 0.8818, 0.7817, 0.8439], ["O", 0.6671, 0.1213, 0.8609], ["O", 0.4938, 0.3821, 0.6589], ["Mg", 0.6066, 0.9314, 0.8481], ["O", 0.4282, 0.8584, 0.8863], ["O", 0.366, 0.0224, 0.8568], ["Si", 0.3329, 0.3199, 0.762], ["Si", 0.5118, 0.2138, 0.7831], ["O", 0.5761, 0.7542, 0.8566], ["Si", 0.4682, 0.2569, 0.6376], ["Mg", 0.7236, 0.7128, 0.7098], ["Si", 0.1702, 0.6415, 0.6285], ["O", 0.6594, 0.3602, 0.9625], ["O", 0.6257, 0.5601, 0.8761], ["Mg", 0.8271, 0.2726, 0.7851], ["O", 0.0436, 0.5556, 0.9025], ["Si", 0.3145, 0.9153, 0.9442], ["O", 0.3313, 0.2146, 0.6181], ["Mg", 0.4813, 0.6939, 0.748], ["Si", 0.6895, 0.2304, 0.8849], ["Si", 0.0179, 0.0931, 0.8516], ["Si", 0.4018, 0.5551, 0.945], ["Si", 0.9674, 0.4078, 0.9181], ["O", 0.1643, 0.78, 0.6197], ["O", 0.1502, 0.6002, 0.6619], ["O", 0.6781, 0.8449, 0.7284], ["O", 0.6615, 0.1179, 0.6606], ["Si", 0.0853, 0.512, 0.8173], ["O", 0.0551, 0.6184, 0.7988], ["O", 0.3473, 0.399, 0.9335], ["O", 0.1756, 0.8585, 0.9624], ["O", 0.4346, 0.4966, 0.8352], ["Si", 0.3219, 0.9251, 0.8834], ["O", 0.7751, 0.1242, 0.9623], ["Mg", 0.2952, 0.7462, 0.6935], ["O", 0.152, 0.1555, 0.9189], ["O", 0.7644, 0.1012, 0.7075], ["Si", 0.9865, 0.4702, 0.7391], ["O", 0.9088, 0.7374, 0.7809], ["O", 0.7193, 0.6331, 0.6673], ["O", 0.7505, 0.4992, 0.9156], ["O", 0.29, 0.3544, 0.7915], ["O", 0.0272, 0.1947, 0.876], ["O", 0.0238, 0.5062, 0.7061], ["O", 0.5729, 0.9912, 0.8104], ["O", 0.699, 0.3659, 0.8674], ["Si", 0.236, 0.4695, 0.7274], ["O", 0.8395, 0.2913, 0.9005], ["Si", 0.8759, 0.6797, 0.7485], ["Si", 0.7602, 0.9966, 0.9431], ["O", 0.9712, 0.0093, 0.6198], ["Si", 0.0578, 0.766, 0.797], ["O", 0.4749, 0.3112, 0.7635], ["O", 0.2385, 0.853, 0.7148], ["O", 0.9417, 0.0744, 0.7367], ["O", 0.9179, 0.4462, 0.9481], ["O", 0.8515, 0.6707, 0.6201], ["Si", 0.5802, 0.6186, 0.8485], ["Mg", 0.307, 0.8951, 0.7517], ["Mg", 0.4942, 0.7659, 0.6417], ["O", 0.6061, 0.3016, 0.6188], ["O", 0.8416, 0.1585, 0.6151], ["O", 0.152, 0.1273, 0.8359], ["O", 0.3619, 0.4518, 0.7419], ["O", 0.4282, 0.1157, 0.6555], ["O", 0.0453, 0.4991, 0.6154], ["O", 0.9888, 0.8206, 0.6655], ["O", 0.3352, 0.1912, 0.961], ["Si", 0.0485, 0.6362, 0.8741], ["O", 0.8609, 0.3252, 0.7473], ["O", 0.9758, 0.3539, 0.8111], ["Si", 0.5001, 0.0202, 0.6509], ["Si", 0.5575, 0.9794, 0.7773], ["Si", 0.3646, 0.5091, 0.8064], ["O", 0.8581, 0.0498, 0.6615], ["O", 0.8951, 0.6342, 0.8712], ["O", 0.8481, 0.635, 0.9632]]}, "definitions": "The barrier for holes is the channel's valence edge less the insulator's, and that for electrons is the insulator's conduction edge less the channel's. By our own rule, the glass's valence edge passes over one filled level for every 20 anions, which in oxides usually puts it 0.2 to 0.7 eV under the highest, and with nitrogen can put it further. Its conduction edge passes over up to as many empty levels that are spread over fewer than ten atoms.", "run_times": ["r²SCAN and HSE06 on the channel's crystal (4 atoms): 11 s on 16 vCPUs (Intel Xeon).", "melt, quench and vibrations of the glass with PET-MAD, 6 runs (119 atoms): 2,478 to 2,575 s each on 4 vCPUs (AMD EPYC).", "r²SCAN relaxation of the glass in the DFT code, 6 runs (119 atoms): 84 to 289 s each on 16 vCPUs (AMD EPYC).", "levels of the glass in the DFT code, once with HSE06 and twice with dielectric-dependent PBE0, 6 runs (119 atoms): 257 to 471 s each on 16 vCPUs (AMD EPYC, Intel Xeon).", "melt and quench of the insulator on the channel with PET-MAD, 10 runs (304 atoms): 686 to 1,648 s each on 16 vCPUs (AMD EPYC, Intel Xeon).", "r²SCAN relaxation of the stack in the DFT code, 10 runs (394 atoms): 387 to 840 s each on 16 vCPUs (Intel Xeon)."]}